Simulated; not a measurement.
{"formula": "Na3Si17", "space_group": "Fd-3m", "property": "sound speeds, the Debye temperature, and rough estimates of the thermal conductivity", "method": {"name": "Christoffel's equation for sound, starting from the crystal as relaxed in optB86b-vdW", "program": "VASP 6.6.1", "run_in": "optB86b-vdW", "by_quantity": ["Debye temperature, longitudinal speed of sound, transverse speed of sound: optB86b-vdW, from the elastic constants"], "in_general": "The elastic constants, from strained cells in the ground state's own method, give the speeds and the Debye temperature. Cahill's model gives the conductivity of a glass, and Slack's formula a rough one for the crystal, with no scattering calculated and the anharmonicity guessed from Poisson's ratio. In our test on 51 measured crystals, with r²SCAN's elastic constants, Slack's was typically off by a factor of 2.6, either way. The ground state's own program gives the stresses. Our own scripts fit the elastic constants to them, and apply the published formulas."}, "caution": "Some of these results are doubtful; see the notes after them.", "structure": {"origin_choice": 2, "cell": {"a": 14.756}, "sites": [["Na", "8a", 0.125, 0.125, 0.125], ["Na", "16d", 0.5, 0.5, 0.5], ["Si", "8b", 0.375, 0.375, 0.375], ["Si", "32e", 0.2821, 0.2821, 0.2821], ["Si", "96g", 0.0674, 0.0674, 0.8712]], "relaxed_in": "optB86b-vdW", "starting_structure": "a measured one from the Crystallography Open Database"}, "values": {"longitudinal_sound_speed_of_a_polycrystal_in_km/s": 7.76, "shear_sound_speed_of_a_polycrystal_in_km/s": 4.45, "Debye_mean_of_the_sound_speeds_in_km/s": 4.94, "highest_sound_speed_in_any_direction_in_km/s": 7.76, "lowest_sound_speed_in_any_direction_in_km/s": 4.44, "acoustic_impedance_of_a_polycrystal_in_MRayl": 17.5, "Debye_temperature_from_the_elastic_constants_in_K": 541, "least_lattice_thermal_conductivity_at_300_K_by_Cahill's_model_in_W/(m_K)": 1.03, "lattice_thermal_conductivity_at_300_K_by_Slack's_formula_in_W/(m_K)": null}, "notes_on_the_results": {"notes": ["Sound, from the elastic constants by VASP's optB86b-vdW: in a polycrystal 7.76 km/s lengthwise and 4.45 in shear, from a bulk modulus of 76.2 GPa, a shear modulus of 44.7 GPa and a density of 2.26 g/cm³. Its acoustic impedance is 17.5 MRayl.", "The three waves' speeds in km/s are 7.75, 4.46 and 4.46 along a. Over all directions they range from 4.44 to 7.76.", "Debye temperature: 541 K, from a mean speed of 4.94 km/s, which is over the single crystal's directions and weights the slowest waves most.", "Cahill's model gives 1.03 W/(m K) at 300 K for the conductivity that its lattice would have as a glass, which is roughly the least that it could have.", "In optB86b-vdW it is a metal, whose electrons carry and scatter heat, so Slack's estimate is left out.", "A strain moves atoms by up to 0.19 Å, so a constant may depend on the strain's size."]}, "run_times": {"this_calculation": ["The learned potential PET-OMat, finite-difference Hessian to precondition DFT's relaxation, 3 runs (40 atoms): 12 s each on 4 vCPUs (AMD EPYC), summing to 36 s.", "VASP, optB86b-vdW relaxation in a fixed cell for the elastic constants, 3 runs (40 atoms, 6×6×6 k-mesh): from 6.2 min (2 steps) to 55 min (8 steps) on 32 vCPUs, summing to 1.8 h.", "VASP, optB86b-vdW single point for the elastic constants (40 atoms, 6×6×6 k-mesh): 3.0 min on 32 vCPUs (AMD EPYC).", "Together these used 58 vCPU-hours."]}}